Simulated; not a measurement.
{"formula": "ScCoIn", "space_group": "Cmcm", "property": "magnetic ground state among collinear orders", "method": {"name": "r²SCAN", "program": "dft", "known_error": "On metals of V to Ni other than oxides and halides in our tests, it told rightly whether a magnet has a net moment or is an antiferromagnet in 82 of 96, made strong magnets' net moments 14% too large on average, and gave moments to 13 of 22 that have no magnetic order. Its competing phases and elements may have used any of our builds. Put on one zero, their energies agreed within 0.13 meV per atom in nine of ten, but about one magnetic run in fifty ended in another state."}, "notes": ["The moments are spins alone, and a site's is that within a sphere whose radius is about 0.4 of its atom's shortest bond.", "The polarisation is averaged over about 0.1 eV.", "Moments that are too large can reverse the polarisation's sign, as they do in iron.", "r²SCAN puts the magnetic metals Cr, Fe and Co too low in energy beside many of their compounds, so one that has been made can seem unstable, most of all where that element is among its competing phases.", "In our tests r²SCAN made most magnetic metals' net moments too large, a few by over half. A weak moment can be several times too large, and even a large one may not be real."], "caution": "Some of these results are doubtful; see the notes after them.", "values": {"magnetic_order": "ferromagnetic", "kind_of_order_is_decided_in_this_method": true, "net_moment_μB_per_formula_unit": 1.19, "magnetisation_T": 0.26, "site_moments_μB": {"Sc": -0.17, "Co": 1.52}, "spin_polarisation_at_fermi_level_percent": 48, "list_of_orders": [{"order": "parallel spins", "energy_meV_per_magnetic_atom": 0}, {"order": "spins opposed in none of the Co–Co pairs at 3.15 Å, none at 4.41 Å and half at 5.73 Å", "energy_meV_per_magnetic_atom": 27}, {"order": "spins opposed in none of the Co–Co pairs at 3.15 Å, none at 4.41 Å and all at 5.73 Å", "energy_meV_per_magnetic_atom": 61}, {"order": "spins opposed in half of the Co–Co pairs at 3.15 Å, all at 4.41 Å and half at 5.73 Å", "energy_meV_per_magnetic_atom": 79}, {"order": "spins opposed in all of the Co–Co pairs at 3.15 Å, none at 4.41 Å and all at 5.73 Å", "energy_meV_per_magnetic_atom": 123}]}, "structure": {"cell": {"a": 4.412, "b": 10.916, "c": 4.471}, "sites": [["Sc", "4c", 0, 0.1119, 0.25], ["Co", "4c", 0, 0.7582, 0.25], ["In", "4c", 0, 0.3946, 0.25]], "relaxed_in": "r²SCAN", "starting_structure": "a calculated one from the Alexandria database"}, "ground_state": {"method": "r²SCAN", "program": "dft", "energy_above_hull_meV_per_atom": 35}, "notes_on_the_results": {"notes": ["By their coarse meshes of k-points, the list's energies can be several meV off.", "This is the lowest state found from 11 collinear starts. The list's distances and energies, per Co, are from rougher runs with fewer k-points, on the structure relaxed from parallel spins. With the two compared states relaxed and with the full k-points, the best other state of short period (spins opposed in none of the pairs at 3.15 Å, none at 4.41 Å and all at 5.73 Å) lies 60 meV per Co higher. An order that turns over less often, as with two layers up and two down, or unevenly, as with one spin in four, lies closer to parallel spins, at +24 meV per Co with the full k-points, but isn't counted as the best other state. The list leaves out further states, from +86 up."]}}